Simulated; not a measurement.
{"formula": "HfNb2Te6", "space_group": "C2/m", "property": "one free layer's structure and bands, and the energy to peel it off the crystal", "method": {"name": "r²SCAN+rVV10", "program": "dft", "known_error": "Layers with moments or a Hubbard U are all but untested against measurement, and in our tests of r²SCAN+rVV10 on others its exfoliation energies lay within the wide scatter of measurements for three crystals and 35% under the one measurement for a fourth, and of gapless layers only graphene has been compared, whose work function it put 0.3 eV too low."}, "notes": ["The layer's values leave out spin–orbit coupling.", "The free layer keeps the order of spins that it has within the crystal, and no other was tried.", "r²SCAN can give a metal moments that the real one lacks, so the layer's may be false, and so may the bands that it has with them.", "The shortest contact between the crystal's layers is Te–Te.", "The layer was relaxed with about 14 Å of vacuum between its images, keeping its symmetry, and wasn't tested for distortions or unstable vibrations. Its cell is converged to about 0.3% by its stress, with any steps made between relaxations in fixed cells.", "The space group and the ground state are the bulk crystal's, as are the sizes of the errors in the later notes, though their warnings about the method hold for the layer too."], "caution": "Some of these results are doubtful; see the notes after them.", "structure": {"free_layer": {"layer_group_in_its_standard_setting": "p-1", "cell": {"a": 7.528, "b": 10.002, "gamma": 100.64}, "columns": ["element", "x", "y", "height_Å", "moment_within_its_sphere_μB"], "atoms": [["Hf", 0.0, 0.0, 0.0, -0.01], ["Hf", 0.5, 0.0, 0.0, 0.01], ["Nb", 0.3424, 0.3531, -0.011, -0.32], ["Nb", 0.8424, 0.3531, -0.011, 0.32], ["Nb", 0.1576, 0.6469, 0.011, 0.32], ["Nb", 0.6576, 0.6469, 0.011, -0.32], ["Te", 0.1119, 0.4427, -1.886, 0.0], ["Te", 0.6119, 0.4427, -1.886, 0.0], ["Te", 0.28, 0.1186, -1.786, -0.01], ["Te", 0.78, 0.1186, -1.786, 0.01], ["Te", 0.441, 0.7689, -1.747, 0.0], ["Te", 0.941, 0.7689, -1.747, 0.0], ["Te", 0.059, 0.2311, 1.747, 0.0], ["Te", 0.559, 0.2311, 1.747, 0.0], ["Te", 0.22, 0.8814, 1.786, 0.01], ["Te", 0.72, 0.8814, 1.786, -0.01], ["Te", 0.3881, 0.5573, 1.886, 0.0], ["Te", 0.8881, 0.5573, 1.886, 0.0]], "relaxed_in": "r²SCAN+rVV10"}, "bulk_crystal": {"cell": {"a": 14.94, "b": 3.739, "c": 9.509, "beta": 108.57}, "sites": [["Hf", "2a", 0, 0, 0], ["Nb", "4i", 0.3527, 0, 0.6979], ["Te", "4i", 0.0115, 0, 0.3104], ["Te", "4i", 0.2989, 0, 0.3753], ["Te", "4i", 0.3515, 0, 0.9833]], "relaxed_in": "r²SCAN+rVV10", "starting_structure": "a calculated one from the Alexandria database"}}, "values": {"exfoliation_energy_meV_per_Å2": null, "exfoliation_energy_without_relaxing_the_layer_meV_per_Å2": 25.6, "layer_band_gap_eV": null, "layer_spacing_in_the_crystal_Å": 6.7, "shortest_contact_between_layers_Å": 3.66}, "ground_state": {"method": "r²SCAN+rVV10", "program": "dft", "energy_above_hull_meV_per_atom": 67, "magnetic_order": "antiferromagnetic"}, "notes_on_the_results": {"notes": ["As the free layer relaxes it breaks or forms bonds (Nb–Nb goes from 4.44 to 3.42 Å), so it's no longer the crystal's layer. So the relaxed layer's figures are unreliable, and none is given as a value. Its structure is given as its runs left it.", "The layer changes its shape when it's freed, with atoms moving by up to 0.5 Å.", "The cell given is the layer's magnetic one, with 2 times the area of its chemical cell.", "The remaining notes are on the crystal's structure and ground state.", "Started from a learned potential's guess instead, DFT relaxes the crystal into another form, with space group C2/m and 28.16 Å³ per atom, which is 31 meV per atom lower, and which the energy above the hull doesn't count.", "Only some starts reach its moments, and DFT often gives such a metal moments that the real one lacks, so this one's may not be real."]}, "run_times": {"this_property": ["r²SCAN+rVV10 single point, 11 runs (18 atoms, spin-polarised): from 36 s (48 k-points, cell with vacuum) to 4.8 min (480 k-points) on 16 vCPUs, summing to 22 min.", "r²SCAN+rVV10 relaxation in a fixed cell, 7 runs (18 atoms, 48 k-points, spin-polarised, cell with vacuum): from 47 s (4 steps) to 2.6 min (12 steps) on 16 vCPUs, summing to 10 min.", "r²SCAN+rVV10 single point with band energies (18 atoms, 48 k-points, bands at 145 k-points, spin-polarised, cell with vacuum): 2.1 min on 16 vCPUs (AMD EPYC).", "Together these used 9.3 vCPU-hours."]}}